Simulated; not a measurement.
{"formula": "BaNiTeO6", "space_group": "P312", "property": "relaxed structure and formation energy", "method": {"name": "r²SCAN+U (U = 2.4 eV on Ni)", "program": "dft", "known_error": "On oxides and halides with a U in our tests, it missed measured formation enthalpies by 0.03 eV per atom and volumes by 1% on average. Its competing phases and elements may have used any of our builds. Put on one zero, their energies agreed within 0.13 meV per atom in nine of ten, but about one magnetic run in fifty ended in another state."}, "notes": ["A learned potential took the relaxation's first steps, and DFT finished it. No distortion of lower symmetry was looked for, except any that an order of spins or orbitals brings, so the crystal may be unstable against one.", "The values with spin–orbit coupling rest on a further run, with no atom moved. All the others leave it out.", "The hull is built from a list of measured and predicted phases of these elements, in the same method. Most of those were relaxed by a learned potential and then loosely by DFT, which in a few left the potential's cell as it was.", "The energies of the metals with a U, and of O₂, F₂ and Cl₂, each have a shift that is fitted to measured formation enthalpies.", "The formation energy is relative to bcc Ba, Ni's fitted energy, trigonal Te and O₂'s fitted energy.", "Our list of phases has no other structure of this formula, so none was compared.", "In a compound of low-spin Fe, Co or Ni without moments, the gap in r²SCAN+U can be too wide as well as too narrow."], "structure": {"cell": {"a": 5.041, "c": 5.86}, "sites": [["Ba", "1a", 0, 0, 0], ["Ni", "1d", "1/3", "2/3", 0.5], ["Te", "1f", "2/3", "1/3", 0.5], ["O", "6l", 0.0077, 0.3851, 0.6831]], "relaxed_in": "r²SCAN+U (U = 2.4 eV on Ni)", "before_relaxation": {"source": "a calculated one from the Alexandria database", "space_group": "P312", "cell": {"a": 5.108, "c": 5.897}, "sites": [["Ba", "1a", 0, 0, 0], ["Ni", "1d", "1/3", "2/3", 0.5], ["Te", "1f", "2/3", "1/3", 0.5], ["O", "6l", 0.0081, 0.3879, 0.6852]]}}, "values": {"formation_energy_eV_per_atom": -1.64, "energy_above_hull_meV_per_atom": 14, "band_gap_eV": 1.89, "gap_is_direct": true, "least_direct_gap_eV": 1.89, "density_g_per_cm3": 5.4, "volume_Å3_per_atom": 14.33, "magnetic_order": "none", "formation_energy_with_spin_orbit_eV_per_atom": -1.633, "band_gap_with_spin_orbit_eV": 1.86, "least_direct_gap_with_spin_orbit_eV": 1.86, "dimensions_of_bonding": 3, "is_polar": false, "nearest_neighbours_Å": {"Ni–O": 1.88, "Te–O": 1.93, "Ba–O": 2.67}, "neighbours": {"Ba": "6 O at 2.67 Å [BaO₆ octahedron, angles 77 to 104°]", "Ni": "6 O at 1.88 Å [NiO₆ octahedron, angles 82 to 98°]", "Te": "6 O at 1.93 Å [TeO₆ octahedron, angles 79 to 98°]", "O": "1 Ni at 1.88 Å, 1 Te at 1.93 Å (Ni–O–Te 100°) and 1 Ba at 2.67 Å"}, "lowest_mixture_of_other_formulas": [{"formula": "BaNi2TeO6", "space_group": "P312", "share_of_atoms": 0.556, "formation_energy_eV_per_atom": -1.749, "structure_is_from": "our own calculations"}, {"formula": "BaTeO4", "space_group": "Pbcn", "share_of_atoms": 0.333, "formation_energy_eV_per_atom": -2.047, "structure_is_from": "the Materials Project"}, {"formula": "O2", "share_of_atoms": 0.111}], "energy_above_that_mixture_meV_per_atom": 14}, "notes_on_the_results": {"notes": ["Through its 6 O, Ba shares corners with 6 Ni and 6 Te. Through its 6 O, Ni shares edges with 3 Te, and corners with 6 Ba. Through its 6 O, Te shares edges with 3 Ni, and corners with 6 Ba.", "The relaxed crystal is itself among the listed phases, one from Alexandria.", "No moments survive from a start with parallel spins.", "Occupations of the d shells' natural orbitals, out of 1 for each spin, with U = 2.4 eV on Ni: Ni, 1.00 × 2, 0.99, 0.53 × 2 in both spins.", "The band gap is direct, at a point near k = (0.66, −0.33, 0.04). Here k is in the reciprocal axes of the conventional cell."]}, "run_times": {"relaxation_and_ground_state": ["The learned potential PET-OMat, first guess at the structure, which DFT may not use (9 atoms): 8 s on 4 vCPUs (AMD EPYC).", "r²SCAN+U single point, 4 runs (9 atoms): from 8 s (4×4×4 k-mesh) to 20 s (448 k-points) on 4 vCPUs (AMD EPYC), summing to 62 s.", "r²SCAN+U relaxation (9 atoms, 81 k-points, 6 steps): 15 s on 4 vCPUs (AMD EPYC).", "r²SCAN+U single point with band energies, 3 runs (9 atoms, 448 k-points): from 19 s (bands at 32 k-points) to 23 s (bands at 63 k-points) on 4 vCPUs (AMD EPYC), summing to 63 s.", "r²SCAN+U+SOC single point with band energies (9 atoms, 4×4×4 k-mesh, bands at 11 k-points): 37 s on 4 vCPUs (AMD EPYC).", "Together these used 12 vCPU-minutes."]}}